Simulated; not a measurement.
{"formula": "Rb3Na(CO3)2", "space_group": "P-3m1", "property": "Bader charges", "method": {"name": "r²SCAN, with Bader's analysis of the density", "program": "our DFT code", "known_error": "In our tests on over 100 crystals, our DFT code's and VASP's mean charges of an element differed by 0.01 e in the median, and by about 0.3 e at most, in perchlorates, where our DFT code's match a calculation with all the electrons."}, "notes": ["A Bader charge is not an oxidation state: in a salt it's usually smaller, and in an alloy it also counts how the atoms share the space.", "Our own script averages the atoms' charges, and gives any maximum of the density on a bond between two like atoms of a non-metal or metalloid to those atoms.", "The remaining notes are on the crystal's structure and ground state.", "The gap in r²SCAN is typically 20 to 30% too narrow, by our tests."], "values": {"mean_charges_e": {"Rb": 0.87, "Na": 0.91, "C": 2.3, "O": -1.35}, "mean_basin_volumes_Å3": {"Rb": 25.6, "Na": 9.0, "C": 3.4, "O": 17.2}}, "structure": {"cell": {"a": 5.751, "c": 6.892}, "sites": [["Rb", "1a", 0, 0, 0], ["Rb", "2d", "1/3", "2/3", 0.2847], ["Na", "1b", 0, 0, 0.5], ["C", "2d", "1/3", "2/3", 0.7157], ["O", "6i", 0.2035, 0.7965, 0.7143]], "relaxed_in": "r²SCAN", "starting_structure": "a calculated one from the Alexandria database"}, "ground_state": {"method": "r²SCAN", "program": "our DFT code", "energy_above_hull_meV_per_atom": 13, "magnetic_order": "none"}, "run_times": {"this_property": ["Our DFT code, r²SCAN single point with Bader charges (12 atoms, 243 k-points): 17 s on 4 vCPUs (Intel Xeon)."]}}